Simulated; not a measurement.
{"formula": "BaRh2IrGa4", "space_group": "R-3m", "property": "Mössbauer parameters", "of": {"nucleus": "193Ir"}, "method": {"name": "r²SCAN", "program": "dft", "known_error": "These runs use's own PAW data, which differ from the ground state's."}, "notes": ["Spin–orbit coupling is left out, which can move the gradients at and beside Ir. In our tests it moved some heavy elements' by next to nothing, and Bi's in Bi₂Se₃ by over half."], "values": {"sites": {"Ir": {"isomer_shift_mm_per_s": -1.16, "quadrupole_splitting_mm_per_s": -0.64, "Vzz_1e21_V_per_m2": -4.17, "asymmetry": 0, "Vzz_axis": "along c (towards a neighbouring Ga)"}}}, "structure": {"cell": {"a": 4.222, "c": 29.252}, "sites": [["Ba", "3a", 0, 0, 0], ["Rh", "6c", 0, 0, 0.2257], ["Ir", "3b", 0, 0, 0.5], ["Ga", "6c", 0, 0, 0.1345], ["Ga", "6c", 0, 0, 0.4125]], "relaxed_in": "r²SCAN", "starting_structure": "a calculated one from the Alexandria database"}, "ground_state": {"method": "r²SCAN", "program": "dft", "energy_above_hull_meV_per_atom": 94, "magnetic_order": "none"}, "notes_on_the_results": {"notes": ["The parameters are for atoms at rest. Velocities are for the γ ray of 73 keV. The splitting has the sign of eQVzz, for the ground level's tabulated quadrupole moment Q of +751 mb (Stone, IAEA, INDC(NDS)-0833, 2021).", "At Ir, a coarser mesh of k-points changes the quadrupole splitting by 0.04 mm/s.", "By Löwdin's projections in the DFT code, Ir's d orbitals hold 8.14 electrons, and dxy + dx²−y² − (dxz + dyz)/2 − dz² is +0.02, with z along the axis of Vzz. These counts move charge from anions to cations, so they compare only between sites with like neighbours, and to about 0.03 electron. A positive imbalance makes Vzz more positive, but uneven p orbitals, which aren't counted, often outweigh it.", "The isomer shift is against Ir metal, from the density at the nucleus by a straight line that is fitted to the measured shifts of 7 sites. So few sites make the known error itself unsure, and five of them are complex ions, which we calculated in salts of our own choice."]}, "run_times": {"this_property": ["r²SCAN single point with electric field gradients (8 atoms, 3,267 k-points): 90 s on 4 vCPUs (Intel Xeon).", "r²SCAN single point with electric field gradients on a coarser k-mesh as a check (8 atoms, 1,350 k-points): 22 s on 4 vCPUs (Intel Xeon).", "r²SCAN single point (8 atoms, 722 k-points): 34 s on 4 vCPUs (Intel Xeon).", "Together these used 9.7 vCPU-minutes."]}}